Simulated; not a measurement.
{"title": "HF breaking the Si–O back bond of (*O)₃Si(OCH₃), on α-cristobalite SiO₂(101) with 4.9 OCH₃ per nm²", "sort": "cleavage of a back bond", "process": "chemical etching, by neutral molecules or atoms in a vacuum, with no ions, light or solvent", "equation": "(*O)₃Si(OCH₃) + HF(g) → (*O)₂SiF(OCH₃) + *OH", "notation": "A star marks an atom that is bound to the rest of the solid, a dot a dangling bond, and (g) one molecule or atom in the gas.", "surface": "α-cristobalite SiO₂(101) with 4.9 OCH₃ per nm².", "molecules": ["HF, hydrogen fluoride"], "series": [{"series": "A molecule breaks one of a surface atom's bonds (the proton's relay: none; the surface: α-cristobalite SiO₂(101) with 4.9 OCH₃ per nm²; the site: 1; the bond: to *O (a back bond); the atom's end groups: (OCH₃); the atom's bonds to the solid: 3)", "what_changes": "the etchant", "here": "HF"}, {"series": "A molecule breaks one of a surface atom's bonds (the etchant: HF; the surface: α-cristobalite SiO₂(101) with 4.9 OCH₃ per nm²; the site: 1; the bond: to *O (a back bond); the atom's end groups: (OCH₃); the atom's bonds to the solid: 3)", "what_changes": "the proton's relay", "here": "none"}, {"series": "A molecule breaks one of a surface atom's bonds (the etchant: HF; the proton's relay: none; the atom's end groups: (OCH₃); the atom's bonds to the solid: 3; the kind of bond: one to the solid)", "what_changes": "the surface and its site", "here": "α-cristobalite SiO₂(101) with 4.9 OCH₃ per nm²; site 1; (*O)₃Si(OCH₃); bond to *O (a back bond)"}], "method": {"slab": "The slab was cut from the bulk crystal, with two sheets of tetrahedra. Its lowest layers are held at the bulk's places, and their cut bonds are capped with H. Its top was annealed with the learned potential PET-MAD-S 1.6, and r²SCAN+rVV10 then chose among several forms. For this record DFT relaxed all but the 40 held atoms of the slab's 136 (Si₃₂C₈H₃₂O₆₄), in a periodic cell of 12.86 by 12.86 Å at 99° (1.63 nm²) that is 25 Å high. The cell's sides and the held atoms' places were set beforehand, with our DFT code, another plane-wave PAW code.", "dft": "Plane-wave PAW DFT in VASP 6.6.1, with a cutoff of 500 eV, the Γ point alone, Gaussian smearing of 0.01 eV and a dipole correction. Each gas is one molecule in a box, at the same cutoff. The PAW datasets are VASP's C_GW_new, F_GW_new, H_GW, O_GW_new and Si, whose projectors are applied in real space on slabs. Structures were converged on r²SCAN+rVV10's own forces, to 0.03 eV/Å unless a doubt says otherwise, by our optimiser, in which a learned potential only chooses the next point. Each energy is then a single point from a fresh start, with its total moment held at a whole number. Where a closed shell on a slab had orbitals that polarise easily, or a narrow gap, a start with opposed moments was tried too, and a triplet if that won, if the gap was narrow or, in r²SCAN+rVV10, if one atom had filled and empty levels close together. A molecule with a small gap was tried at other total moments. Other methods began from r²SCAN+rVV10's moments, and on a slab kept an open shell's total. The lowest state is given, and that search can miss a lower one. The values in HSE06-D3(BJ), rev-vdW-DF2 and RPBE are such single points on r²SCAN+rVV10's structures, and not those methods' own minima or saddles. RPBE has no dispersion term, so can put a state that dispersion binds, as it does a large adsorbed molecule, far too high. Short launches in RPBE start each run, seed its spins, and print the charges of r²SCAN+rVV10's orbitals, which they then hold still. Their energies and forces, of which VASP can warn, aren't used. HSE06's exact exchange is on VASP's coarser grid (PRECFOCK = Fast), which by an estimate puts about 1% of such cases off by 0.02 to 0.05 eV, or over 10% of a small value.", "search": "Paths were searched with the potential PET-MAD (PET-MAD-S 1.6, learned from r²SCAN without spin), with D3(BJ) added. From 3 choices of reacting atoms it relaxed 112 poses with the bonds half made, tried to climb from 16 of them to saddles, and drove the bonds from 10 other starts, and found 21 paths, repeats included. 5 of the lowest paths were then tried in DFT. The record gives one that runs downhill from the gas if there is one, and otherwise the lowest, preferring those without side reactions. Each saddle has a negative curvature in DFT, and was followed down on both sides. A lower path, or another reaction altogether, may exist. Any barrier between the gas and the path's start wasn't searched for in DFT. Beside those counts, a second search from 34 new starts, with another learned potential, offered DFT two further paths. The path that is given came from it.", "clusters": "A value “on a cluster” is the slab's in HSE06-D3(BJ), plus the named method's less HSE06-D3(BJ)'s on H7FO4Si2, which is cut from each structure around the reacting atoms, with H on its 6 cut bonds. A gas is its own cluster. Those runs are PySCF's, all-electron and scalar-relativistic (X2C), with density fitting and no counterpoise correction. The functionals are in x2c-TZVPPall with added diffuse functions, and the VV10 and rVV10 terms are evaluated on densities that were converged without them. CCSD(T) is on restricted Hartree–Fock orbitals in x2c-TZVPPall, with a frozen core, and without the empty natural orbitals that MP2 and HSE06 hardly fill. MP2 adds those orbitals and the step to x2c-QZVPPall with diffuse functions, without extrapolating. Whatever the cluster leaves out, such as most of a molecule's binding by dispersion, stays the hybrid's. As a test of the cut, the change from r²SCAN+rVV10 to HSE06-D3(BJ) in the barrier differs by 0.03 eV between cluster and slab, or 2% of that value. In six steps of deposition, ωB97M-V's values on a cluster lay a mean 0.07 eV (6%) from its values on the whole slab in our DFT code, mostly binding more, and 0.19 eV (25%) for one adsorption.", "zero_point_terms": "They are harmonic, from the vibrations of 8 atoms at and around the reacting bonds, with all the others held. DFT's are from central differences of 0.03 Å, which soften the turning of an X–H, so that a free H₂'s or HF's reads up to about 200i cm⁻¹. "}, "known_errors": ["Where 17 saddles from the same search were set against experiments, mostly for small molecules on silicon and metals, r²SCAN+rVV10's energy from the gas was off by 0.38 eV on average (70% of their mean size), and too low in 16. Against seven measured activation energies of eliminations from silanes, halodisilanes and germanes in the gas, r²SCAN+rVV10 with zero-point terms was off by 0.18 eV on average (8%), and missed our mark on the changes between like reactions (0.28 eV off, or about 100% of their mean size). On those molecules ωB97M-V (7%) and CCSD(T) (5%) met our marks. The highest step of one atom's removal didn't predict the measured activation energies of eight whole etches of Si and SiO₂, and missed our mark. Three of those, all by halogens or their atoms, had a stage for which no path to a stable product was found, and the other five were off by 0.8 eV on average (about 80%). These checks, and any counts of repeated searches, are from calculations in our DFT code, another code. The quickest 26 of 28 steps that were searched afresh in both codes had the same sort of outcome, though in one a search found only a part of the path. Their r²SCAN+rVV10 barriers and other energies differed by a mean 0.018 eV (under 2%), and by at most 0.05 eV but for two reaction energies (0.13 and 0.28 eV), whose searches probably found different products. The other 2 weren't compared.", "In a random 44 steps with a whole barrier, a harder search from another seed moved that by a mean 0.04 eV (3%), and lowered no highest saddle by over 0.05 eV, but in two it found only a barrier 0.3 or 0.5 eV (5 or 48%) higher. Of eight with a partial or stray path, it lowered one by 1.05 eV (75% of those barriers' mean). Of 11 with no barrier, it gave a saddle in one. ", "Energies are electronic ones, extrapolated to no smearing, with no zero-point, thermal or entropy terms and no spin–orbit coupling. They hold for this slab and coverage, and the slab's size wasn't varied for this case."], "reacting_bonds": {"mechanism_searched": "The reacting Si atom gains F, and the O atom from which it parts gains H.", "site_and_mechanism": "directly", "bonds_to_form": ["Si81–F137", "O85–H138"], "bonds_to_break": ["F137–H138", "Si81–O85"]}, "outcome": "One saddle was found on the path.", "values": [{"quantity": "barrier", "definition": "The energy of the saddle less that of the adsorbed complex. The path itself starts 0.26 eV above the latter, and no barrier between those two was calculated.", "eV": {"r²SCAN+rVV10": 1.37, "CCSD(T) on a cluster": 1.53, "HSE06-D3(BJ)": 1.45, "rev-vdW-DF2": 1.29, "RPBE": 1.45, "ωB97M-V on a cluster": 1.42}, "agreement": "The slab's 3 methods with dispersion span 0.16 eV, or 12% of r²SCAN+rVV10's value.", "zero_point_term_to_add_eV": {"r²SCAN+rVV10": -0.06}}, {"quantity": "saddle's energy from the gas", "definition": "The energy of the saddle less that of the reactants apart. It's negative where the saddle lies below the gas's level.", "eV": {"r²SCAN+rVV10": 0.81, "CCSD(T) on a cluster": 1.13, "HSE06-D3(BJ)": 1.01, "rev-vdW-DF2": 0.82, "RPBE": 1.3, "ωB97M-V on a cluster": 1.0}, "agreement": "The slab's 3 methods with dispersion agree on the sign, and span 0.20 eV, or 25% of r²SCAN+rVV10's value. RPBE, without dispersion, has the same sign as r²SCAN+rVV10.", "zero_point_term_to_add_eV": {"r²SCAN+rVV10": 0.02}}, {"quantity": "reverse barrier", "definition": "The energy of the saddle less that of the path's end.", "eV": {"r²SCAN+rVV10": 0.54, "CCSD(T) on a cluster": 0.62, "HSE06-D3(BJ)": 0.5, "rev-vdW-DF2": 0.34, "RPBE": 0.06, "ωB97M-V on a cluster": 0.54}, "agreement": "The slab's 3 methods with dispersion span 0.20 eV, or 37% of r²SCAN+rVV10's value.", "zero_point_term_to_add_eV": {"r²SCAN+rVV10": -0.07}}, {"quantity": "adsorption energy", "definition": "The energy of the adsorbed complex less that of the reactants apart. It's negative where the gas binds, before it reacts. Only places near the reacting sites were searched.", "eV": {"r²SCAN+rVV10": -0.56, "CCSD(T) on a cluster": -0.4, "HSE06-D3(BJ)": -0.45, "rev-vdW-DF2": -0.47, "RPBE": -0.15, "ωB97M-V on a cluster": -0.42}, "agreement": "The slab's 3 methods with dispersion agree on the sign, and span 0.11 eV, or 20% of r²SCAN+rVV10's value. RPBE, without dispersion, has the same sign as r²SCAN+rVV10.", "zero_point_term_to_add_eV": {"r²SCAN+rVV10": 0.08}}, {"quantity": "reaction energy", "definition": "The energy of the path's end less that of the reactants apart. It's negative where the step releases energy. The product is the minimum in which this path ends, and may not be the lowest.", "eV": {"r²SCAN+rVV10": 0.28, "CCSD(T) on a cluster": 0.51, "HSE06-D3(BJ)": 0.51, "rev-vdW-DF2": 0.48, "RPBE": 1.24, "ωB97M-V on a cluster": 0.46}, "agreement": "The slab's 3 methods with dispersion agree on the sign, and span 0.23 eV, or 82% of r²SCAN+rVV10's value. RPBE, without dispersion, has the same sign as r²SCAN+rVV10.", "zero_point_term_to_add_eV": {"r²SCAN+rVV10": 0.09}}, {"quantity": "reaction energy to the lowest product found", "definition": "The same equation's energy, to the lowest product found, which another step's search on this surface had reached, and DFT relaxed again here. No path to that product was calculated. This case's series take this value. Its route or site: directly. In it O57 is bonded to H138 and Si53; Si81 is bonded to F137, O117, O78 and O85; F137 is bonded to Si81; H138 is bonded to O57.", "eV": {"r²SCAN+rVV10": -0.48, "HSE06-D3(BJ)": -0.27, "rev-vdW-DF2": -0.34, "RPBE": 0.2}, "agreement": "The slab's 3 methods with dispersion agree on the sign, and span 0.21 eV, or 44% of r²SCAN+rVV10's value. RPBE, without dispersion, has the opposite sign to r²SCAN+rVV10."}], "rate_constants": {"about": "log₁₀ of rates in s⁻¹ over one saddle at one site, by harmonic transition-state theory. Each takes its method's energies, and r²SCAN+rVV10's quantum vibrations of the atoms that the zero-point terms cover, with those under 50 cm⁻¹ raised to that. The spread is that of the methods with dispersion. It isn't the whole error, since tunnelling, other paths, anharmonic motion and the other atoms' entropy are left out. None is given where a barrier is too low for the theory, or from a molecule that the method binds by under 3kT. They haven't been checked against measurements, and aren't rates of growth or etching.", "tables": [{"of": "From the gas over the saddle. It's for a free site and an ideal gas at 1 Torr, and holds while adsorbed molecules mostly desorb again. None is given where they would mostly fill the site.", "rates": [{"celsius": 25, "log10_per_second": {"r²SCAN+rVV10": -11.4, "CCSD(T) on a cluster": -16.7, "HSE06-D3(BJ)": -14.7, "rev-vdW-DF2": -11.5, "RPBE": -19.6, "ωB97M-V on a cluster": -14.6}, "spread_in_decades": 5.3}, {"celsius": 250, "log10_per_second": {"r²SCAN+rVV10": -5.5, "CCSD(T) on a cluster": -8.6, "HSE06-D3(BJ)": -7.4, "rev-vdW-DF2": -5.6, "RPBE": -10.3, "ωB97M-V on a cluster": -7.4}, "spread_in_decades": 3.1}, {"celsius": 600, "log10_per_second": {"r²SCAN+rVV10": -2.4, "CCSD(T) on a cluster": -4.2, "HSE06-D3(BJ)": -3.5, "rev-vdW-DF2": -2.4, "RPBE": -5.2, "ωB97M-V on a cluster": -3.5}, "spread_in_decades": 1.8}]}, {"of": "From the adsorbed complex over the saddle. The molecule can desorb instead, so this doesn't rank gases by how readily they react.", "rates": [{"celsius": 25, "log10_per_second": {"r²SCAN+rVV10": -10.3, "CCSD(T) on a cluster": -13.0, "HSE06-D3(BJ)": -11.7, "rev-vdW-DF2": -9.0, "RPBE": null, "ωB97M-V on a cluster": -11.1}, "spread_in_decades": 4.0}, {"celsius": 250, "log10_per_second": {"r²SCAN+rVV10": -0.8, "CCSD(T) on a cluster": -2.3, "HSE06-D3(BJ)": -1.6, "rev-vdW-DF2": 0.0, "RPBE": null, "ωB97M-V on a cluster": -1.3}, "spread_in_decades": 2.3}, {"celsius": 600, "log10_per_second": {"r²SCAN+rVV10": 4.3, "CCSD(T) on a cluster": 3.3, "HSE06-D3(BJ)": 3.8, "rev-vdW-DF2": 4.7, "RPBE": null, "ωB97M-V on a cluster": 4.0}, "spread_in_decades": 1.4}]}, {"of": "Backwards from the path's end over the saddle.", "rates": [{"celsius": 25, "log10_per_second": {"r²SCAN+rVV10": 4.3, "CCSD(T) on a cluster": 3.0, "HSE06-D3(BJ)": 4.9, "rev-vdW-DF2": 7.7, "RPBE": null, "ωB97M-V on a cluster": 4.3}, "spread_in_decades": 4.7}, {"celsius": 250, "log10_per_second": {"r²SCAN+rVV10": 7.7, "CCSD(T) on a cluster": 6.9, "HSE06-D3(BJ)": 8.0, "rev-vdW-DF2": 9.6, "RPBE": null, "ωB97M-V on a cluster": 7.6}, "spread_in_decades": 2.7}, {"celsius": 600, "log10_per_second": {"r²SCAN+rVV10": 9.4, "CCSD(T) on a cluster": 8.9, "HSE06-D3(BJ)": 9.6, "rev-vdW-DF2": 10.6, "RPBE": null, "ωB97M-V on a cluster": 9.4}, "spread_in_decades": 1.7}]}]}, "states": {"about": "All of these are r²SCAN+rVV10's, unless a key names another method. An atom's number is its place in the cell, and a bonded neighbour is any atom within about 1.3 times the sum of the covalent radii, which at a saddle can be a mere contact. Energies count from the surface before the step, with any arriving gas far away. An imaginary wavenumber is from DFT's curvature along a direction that the optimiser's model gave, so its size is roughly a lower limit. Stiff vibrations are the harmonic ones above 1300 cm⁻¹, of the atoms around the reacting bonds alone. A slab's gap and edges are those of the whole thin slab at its k-points, surface states and underside included, so they aren't the material's own. Where a molecule has no bound empty level, its LUMO is a state of its box. The dipole is the whole cell's, and is positive where its positive end is on top. Bader's charges are from VASP's smooth valence density, in basins that critic2 found, and in tests lay up to 0.23 e from those of our DFT code (about 6% of Si's, and 10% of H's). ", "in_order": [{"state": "the surface before the step", "is": "a minimum", "lengths_Å": {"Si81–O85": 1.62}, "bonded_neighbours_Å": {"Si81": "O78 1.61, O117 1.62, O85 1.62, O57 1.62", "O85": "Si61 1.61, Si81 1.62"}, "bader_charges_e": {"Si81": 3.24, "O85": -1.62}, "gap_eV": {"r²SCAN+rVV10": 6.24, "HSE06-D3(BJ)": 6.95}, "band_edges_from_the_vacuum_eV": {"r²SCAN+rVV10": {"highest_filled": -6.72, "lowest_empty": -0.48}, "HSE06-D3(BJ)": {"highest_filled": -7.59, "lowest_empty": -0.64}}, "dipole_e_Å": 0.73, "angles_deg": {"Si81–O85–Si61": 139}}, {"state": "the arriving gas", "is": "a molecule of HF", "lengths_Å": {"F137–H138": 0.92}, "stiff_vibrations_per_cm": [4055], "bonded_neighbours_Å": {"F137": "H138 0.92", "H138": "F137 0.92"}, "bader_charges_e": {"F137": -0.77, "H138": 0.77}, "homo_lumo_gap_eV": {"r²SCAN+rVV10": 9.72, "HSE06-D3(BJ)": 10.73}}, {"state": "the adsorbed complex", "is": "a minimum off the path, the lowest that was found with the gas whole, which may lie at another site", "energy_eV": -0.56, "lengths_Å": {"F137–H138": 0.95, "H138–O117": 1.61, "F137–O117": 2.53}, "stiff_vibrations_per_cm": [3332], "bonded_neighbours_Å": {"O117": "C121 1.45, Si81 1.64", "F137": "H138 0.95", "H138": "F137 0.95"}, "bader_charges_e": {"O117": -1.39, "F137": -0.81, "H138": 0.76, "sum over the atoms from the gas": -0.04}, "gap_eV": {"r²SCAN+rVV10": 6.25, "HSE06-D3(BJ)": 7.19}, "dipole_e_Å": 0.43}, {"state": "the path's start", "is": "a minimum", "energy_eV": -0.3, "lengths_Å": {"Si81–F137": 3.63, "O85–H138": 1.69, "F137–H138": 0.94, "Si81–O85": 1.65}}, {"state": "the saddle", "is": "a saddle", "energy_eV": 0.81, "lengths_Å": {"Si81–F137": 1.96, "O85–H138": 1.09, "F137–H138": 1.28, "Si81–O85": 1.78}, "angles_deg": {"H138–F137–Si81": 73, "O85–Si81–F137": 71, "F137–H138–O85": 131, "Si81–O85–H138": 85}, "imaginary_wavenumber_per_cm": 459, "stiff_vibrations_per_cm": [2182], "bonded_neighbours_Å": {"Si81": "O117 1.62, O78 1.62, O57 1.66, O85 1.78, F137 1.96", "O85": "H138 1.09, Si61 1.67, Si81 1.78", "F137": "Si81 1.96", "H138": "O85 1.09"}, "bader_charges_e": {"Si81": 3.24, "O85": -1.56, "F137": -0.81, "H138": 0.7, "sum over the atoms from the gas": -0.12}, "gap_eV": {"r²SCAN+rVV10": 6.13, "HSE06-D3(BJ)": 6.9}, "dipole_e_Å": 0.66}, {"state": "the path's end", "is": "a minimum", "energy_eV": 0.28, "lengths_Å": {"Si81–F137": 1.6, "O85–H138": 0.96, "F137–H138": 1.99, "Si81–O85": 2.8}, "stiff_vibrations_per_cm": [3852], "bonded_neighbours_Å": {"Si81": "F137 1.60, O57 1.61, O117 1.61, O78 1.62", "O85": "H138 0.96, Si61 1.61", "F137": "Si81 1.60", "H138": "O85 0.96"}, "bader_charges_e": {"Si81": 3.25, "O85": -1.46, "F137": -0.85, "H138": 0.67, "sum over the atoms from the gas": -0.18}, "gap_eV": {"r²SCAN+rVV10": 6.15, "HSE06-D3(BJ)": 6.84}, "dipole_e_Å": 0.77}]}, "structures": {"about": "Positions in Å of the reacting groups and the atoms that hold them, with the vacuum along +z. The minima and saddles are r²SCAN+rVV10's. The slab is periodic in its plane, so two bonded atoms may be printed a cell apart.", "the path's start": "O57 5.37 11.13 11.67; Si61 7.48 14.00 11.80; O78 3.91 13.18 12.38; Si81 5.18 12.26 12.79; O85 6.50 13.24 12.87; O117 5.00 11.55 14.21; F137 7.72 13.21 15.20; H138 7.29 13.15 14.36", "the saddle": "O57 5.48 11.34 11.60; Si61 7.53 14.02 11.78; O78 3.84 13.11 12.42; Si81 5.09 12.22 12.94; O85 6.57 13.22 12.89; O117 4.89 10.96 13.94; F137 5.15 13.39 14.52; H138 6.19 13.66 13.82", "the path's end": "O57 5.48 11.19 11.78; Si61 7.62 14.15 11.71; O78 3.79 12.98 12.51; Si81 4.66 11.74 13.05; O85 6.66 13.69 12.92; O117 3.75 10.54 13.61; F137 5.50 12.12 14.35; H138 7.02 13.19 13.65"}, "run_times": ["search for the lowest product with the learned potential PET-MAD and D3(BJ) (138 atoms): 982 s on 16 vCPUs (AMD EPYC).", "search for the step's paths with the learned potential PET-MAD and D3(BJ) (138 atoms): 2,413 s on 16 vCPUs (AMD EPYC).", "starts for a second search with the learned potential PET-MAD and D3(BJ) (138 atoms): 572 s on 8 vCPUs (AMD EPYC).", "searches for saddles and their ends with a learned potential, and not DFT (138 atoms): 34 s on one shared H100.", "single points on a second search's paths with the learned potential PET-MAD and D3(BJ) (138 atoms): 141 s on 4 vCPUs (AMD EPYC).", "single points of a molecule or a capped cluster in HSE06-D3(BJ), ωB97M-V, r²SCAN+rVV10, in a triple-zeta basis, in PySCF, 5 runs (2 to 14 atoms): 10 to 134 s each on 8 vCPUs (AMD EPYC).", "CCSD(T) of a molecule or a capped cluster in a triple-zeta basis, with MP2 in a quadruple-zeta one, in PySCF, 2 runs (2 to 12 atoms): 10 to 113 s each on 8 vCPUs (AMD EPYC, Intel Xeon).", "CCSD(T) of a molecule or a capped cluster in a triple-zeta basis, with MP2 in a quadruple-zeta one, in PySCF, 3 runs (14 atoms): 151 to 184 s each on 16 vCPUs (AMD EPYC)."]}